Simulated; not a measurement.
{"formula": "ZnGa11", "space_group": "P6/mmm", "property": "plasma frequency and Fermi velocity", "method": {"name": "r²SCAN", "program": "The DFT code and BoltzTraP2 26.3.1", "known_error": "In our tests on 28 metals, its plasma frequencies missed the measured ones by 13% in the median and were mostly too high, most of all in the magnets Fe and FeSn, at 1.7 and 2.6 times the measured."}, "notes": ["BoltzTraP2 interpolated the bands from 9702 irreducible k-points. The sums over the Fermi surface are at 300 K, without spin–orbit coupling. The plasma frequency is Drude's, unscreened. All electrons are taken to have one mean free path λ, which isn't calculated. Correlations that make electrons heavier are left out."], "caution": "Some of these results are doubtful; see the notes after them.", "values": {"plasma_frequency_eV": 10.16, "rms_fermi_velocity_1e5_m_per_s": 14.0, "resistivity_times_mean_free_path_1e-16_ohm_m2": 7.02, "lowest_plasma_frequency_eV": 9.45, "highest_plasma_frequency_eV": 10.5, "resistivity_times_mean_free_path_along_best_axis_1e-16_ohm_m2": 6.8, "resistivity_times_mean_free_path_along_worst_axis_1e-16_ohm_m2": 7.5}, "structure": {"cell": {"a": 9.425, "c": 2.786}, "sites": [["Zn", "1a", 0, 0, 0], ["Ga", "2c", "1/3", "2/3", 0], ["Ga", "3f", 0.5, 0, 0], ["Ga", "6m", 0.1674, 0.3348, 0.5]], "relaxed_in": "r²SCAN", "starting_structure": "a calculated one from the Alexandria database"}, "ground_state": {"method": "r²SCAN", "program": "dft", "energy_above_hull_meV_per_atom": 162, "magnetic_order": "none"}, "notes_on_the_results": {"notes": ["The plasma frequency is 10.50 eV in the ab plane and 9.45 along c, with a root mean square of 10.16. On their own k-mesh, these sums have 0.36 states per eV and atom at the Fermi level.", "The resistivity times λ is 6.80 × 10⁻¹⁶ Ω m² in the ab plane and 7.50 along c, with a harmonic mean of 7.02.", "These figures aren't quite converged: between the two densest k-meshes that were used, the lowest, the middle and the highest plasma frequency differ by 0.06, 0.47 and 0.47 eV, and their root mean square by 3%."]}, "run_times": {"this_property": ["r²SCAN single point with band energies (12 atoms, 350 k-points, bands at 45 k-points): 23 s on 4 vCPUs (AMD EPYC).", "r²SCAN single point with band energies, 18 runs (12 atoms, 350 k-points): from 11 s (bands at 96 k-points) to 52 s (bands at 1,617 k-points) on 16 vCPUs (AMD EPYC), summing to 9.1 min.", "BoltzTraP2, band interpolation and Boltzmann transport, 5 runs (12 atoms): from 17 s (9 bands, 45 irreducible k-points) to 31 s (11 bands, 1,452 irreducible k-points) on 4 vCPUs (AMD EPYC), summing to 2.0 min.", "BoltzTraP2, band interpolation and Boltzmann transport, 2 runs (12 atoms, 11 bands): 97 s (3,760 irreducible k-points) and 10 min (9,702 irreducible k-points) on 32 vCPUs (AMD EPYC).", "Together these used 9.0 vCPU-hours."]}}